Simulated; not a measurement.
{"formula": "FeRh3Pt2", "space_group": "P4/mmm", "property": "magnetic ground state among collinear orders", "method": {"name": "r²SCAN", "program": "dft", "known_error": "On metals of V to Ni other than oxides and halides in our tests, it told rightly whether a magnet has a net moment or is an antiferromagnet in 82 of 96, made strong magnets' net moments 14% too large on average, and gave moments to 13 of 22 that have no magnetic order. Its competing phases and elements may have used any of our builds. Put on one zero, their energies agreed within 0.13 meV per atom in nine of ten, but about one magnetic run in fifty ended in another state."}, "notes": ["The moments are spins alone, and a site's is that within a sphere whose radius is about 0.4 of its atom's shortest bond.", "A label such as Rh1 counts that element's sites, in the structure's order.", "The values with spin–orbit coupling rest on a further run, with no atom moved and the spins started along c. All the others leave it out.", "The polarisation is averaged over about 0.1 eV.", "Moments that are too large can reverse the polarisation's sign, as they do in iron.", "r²SCAN puts the magnetic metals Cr, Fe and Co too low in energy beside many of their compounds, so one that has been made can seem unstable, most of all where that element is among its competing phases.", "In our tests r²SCAN made most magnetic metals' net moments too large, a few by over half. A weak moment can be several times too large, and even a large one may not be real.", "The magnetic orders were compared without spin–orbit coupling, which is strong on Rh, and can change which is lowest."], "caution": "Some of these results are doubtful; see the notes after them.", "values": {"magnetic_order": "ferrimagnetic", "kind_of_order_is_decided_in_this_method": true, "net_moment_μB_per_formula_unit": 1.21, "magnetisation_T": 0.17, "site_moments_μB": {"Fe": [3.23, -3.23], "Rh1": [0.76, 0.7], "Rh2": [0.3, -0.2], "Pt": 0.22}, "spin_polarisation_at_fermi_level_percent": 17, "with_spin_orbit": {"sizes_of_spin_moments_μB": {"Fe": 3.23, "Rh": {"from": 0.19, "to": 0.62}, "Pt": 0.17}, "net_spin_moment_μB_per_formula_unit": 0.97}, "without_it_on_the_same_k_points": {"sizes_of_spin_moments_μB": {"Fe": 3.23, "Rh": {"from": 0.2, "to": 0.77}, "Pt": 0.22}, "net_spin_moment_μB_per_formula_unit": 1.21}, "list_of_orders": [{"order": "the ground state's order (spins opposed in half of the Fe–Fe pairs at 2.75 Å and half at 11.22 Å)", "energy_meV_per_magnetic_atom": -19.2}, {"order": "spins opposed in half of the Fe–Fe pairs at 2.75 Å and none at 11.22 Å", "energy_meV_per_magnetic_atom": -12.4}, {"order": "spins opposed in half of the Fe–Fe pairs at 2.75 Å and all at 11.22 Å", "energy_meV_per_magnetic_atom": -7.8}, {"order": "parallel spins", "energy_meV_per_magnetic_atom": 0}, {"order": "spins opposed in all of the Fe–Fe pairs at 2.75 Å and none at 11.22 Å", "energy_meV_per_magnetic_atom": 7.8}]}, "structure": {"cell": {"a": 2.74, "c": 11.241}, "sites": [["Fe", "1a", 0, 0, 0], ["Rh", "1d", 0.5, 0.5, 0.5], ["Rh", "2h", 0.5, 0.5, 0.1501], ["Pt", "2g", 0, 0, 0.3279]], "relaxed_in": "r²SCAN", "starting_structure": "a calculated one from the Alexandria database"}, "ground_state": {"method": "r²SCAN", "program": "dft", "energy_above_hull_meV_per_atom": 103}, "notes_on_the_results": {"notes": ["By their coarse meshes of k-points, the list's energies can be several meV off.", "Spins are opposed in half of the Fe–Fe pairs at 2.74 Å and in half at 3.88 Å.", "This is the lowest state found from 12 collinear starts. The list's distances and energies, per Fe, are from rougher runs with fewer k-points, on the structure relaxed from parallel spins. With the two compared states relaxed and with the full k-points, this state lies 22 meV per Fe below the state whose large Fe spins are parallel. The list leaves out further states, from +2.3 up.", "In its magnetic order, a distortion shifts atoms by up to 0.03 Å, which is averaged out in the structure that is given."]}}